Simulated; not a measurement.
{"formula": "Li2MoO3(TeO3)", "space_group": "P2_1/c", "property": "relaxed structure and ground state", "method": {"name": "BLYP", "program": "dft", "in_general": "The crystal is relaxed with density functional theory in a plane-wave PAW code, using BLYP, a GGA functional, with spin. DFT starts from a learned potential's guess (PET-MAD or PET-OMat) where that lies near the starting structure, and from the starting structure too where the guess goes far. A few collinear magnetic orders are tried wherever a moment survives, and the relaxation keeps the starting symmetry unless such an order lowers it. All this is at 0 K, for perfectly ordered crystals, without zero-point energy, spin–orbit coupling, a Hubbard U or long-range dispersion forces."}, "structure": {"cell": {"a": 5.477, "b": 13.698, "c": 8.599, "beta": 124.22}, "sites": [["Li", "4e", 0.028, 0.0604, 0.2379], ["Li", "4e", 0.2739, 0.1374, 0.0245], ["Mo", "4e", 0.4761, 0.0895, 0.7521], ["Te", "4e", 0.1806, 0.7163, 0.9312], ["O", "4e", 0.1836, 0.0573, 0.7778], ["O", "4e", 0.1994, 0.6896, 0.7096], ["O", "4e", 0.2239, 0.2495, 0.6929], ["O", "4e", 0.3019, 0.0173, 0.1682], ["O", "4e", 0.3027, 0.0883, 0.5073], ["O", "4e", 0.3218, 0.6514, 0.4556]], "relaxed_in": "BLYP", "starting_structure": "a measured one from the Crystallography Open Database", "before_relaxation": {"space_group": "P2_1/c", "cell": {"a": 5.383, "b": 13.003, "c": 8.454, "beta": 124.62}, "sites": [["Li", "4e", 0.0323, 0.07, 0.2329], ["Li", "4e", 0.2581, 0.1476, 0.0164], ["Mo", "4e", 0.4702, 0.0897, 0.7528], ["Te", "4e", 0.1861, 0.7078, 0.9346], ["O", "4e", 0.1642, 0.0534, 0.7641], ["O", "4e", 0.1935, 0.6919, 0.7115], ["O", "4e", 0.2164, 0.2489, 0.6916], ["O", "4e", 0.3038, 0.0197, 0.1633], ["O", "4e", 0.3102, 0.0909, 0.5079], ["O", "4e", 0.3346, 0.6559, 0.4671]]}}, "values": {"volume_Å3_per_atom": 13.34, "density_g_per_cm3": 4.15, "formation_energy_eV_per_atom": -1.902, "band_gap_eV": 3.03, "least_direct_gap_eV": 3.07, "magnetic_order": "none"}, "measured": ["Measured at 293 K: a = 5.383 Å, b = 13.003 Å, c = 8.454 Å and β = 124.62° (Nguyen and Halasyamani, Inorganic Chemistry, 2012; COD 4330275). The relaxed volume is 9.6% larger. In the measured cell, the relaxed fractional coordinates put every atom within 0.16 Å of its measured place."], "notes_on_the_results": {"notes": ["Relaxed Li₂MoO₃(TeO₃): space group P2_1/c, 40 atoms in the primitive cell, 13.34 Å³ per atom, 4.15 g/cm³", "Neighbours: Li1 has 4 O at 1.95 to 2.10 Å [LiO₄, with angles of 101 to 125°]. Li2 has 5 O at 2.01 to 2.33 Å. Mo has 6 O (3 at 1.76 to 1.79 and 3 at 2.12 to 2.49 Å) [MoO₆ octahedron, uneven bonds, angles 75 to 104°]. Te has 3 O (1 at 1.90, 1 at 1.93 and 1 at 2.00 Å) [TeO₃ trigonal pyramid]. O1 has 1 Mo at 1.79 Å and 2 Li at 1.95 and 2.18 Å. O2 has 1 Te at 2.00 Å, 1 Mo at 2.12 Å and 1 Li at 2.33 Å. O3 has 1 Te at 1.90 Å, 1 Li at 2.24 Å and 1 Mo at 2.49 Å. O4 has 1 Mo at 1.78 Å and 2 Li at 1.99 and 2.01 Å. O5 has 1 Mo at 1.76 Å and 1 Li at 1.96 Å. O6 has 1 Te at 1.93 Å, 2 Li at 2.10 and 2.13 Å and 1 Mo at 2.26 Å. The shortest Li–Li distance is 3.01 Å and Li–Mo 3.17 Å.", "Formation energy: −1.902 eV per atom, from bcc Li (space group Im-3m), bcc Mo (space group Im-3m), trigonal Te (space group P3_121) and O₂ molecules.", "Magnetism: no moments survive from a start with parallel spins.", "Band gap (BLYP): 3.03 eV, indirect, from Γ to a point near k = (0.08, 0, −0.51). The least direct gap is 3.07 eV, at Γ. Here k is in the reciprocal axes of the conventional cell."]}, "run_times": {"this_calculation": ["The learned potential PET-MAD, first guess at the structure, which DFT may not use (40 atoms): 56 s on 4 vCPUs (AMD EPYC).", "BLYP single point (40 atoms, 20 k-points, spin-polarised): 65 s on 4 vCPUs (Intel Xeon).", "BLYP single point (40 atoms, 80 k-points): 12 s on 16 vCPUs (AMD EPYC).", "BLYP relaxation (40 atoms, 20 k-points, 11 steps): 85 s on 16 vCPUs (Intel Xeon).", "BLYP single point with band energies, 3 runs (40 atoms, 20 k-points): from 8 s (bands at 15 k-points) to 14 s (bands at 56 k-points) on 16 vCPUs (AMD EPYC), summing to 30 s.", "Together these used 42 vCPU-minutes."]}}